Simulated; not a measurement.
{"formula": "BN", "space_group": "F-43m", "property": "electronic permittivity and Born charges", "method": {"name": "HSE06 perturbation theory, with the ions held, on the structure from r²SCAN", "program": "dft", "known_error": "In our tests of HSE06 on 19 crystals without moments, the electronic permittivity was typically 2% from the measured one, and at worst 35% too low."}, "notes": ["The indices and the reflectance, at normal incidence, hold well below the gap and above the vibrations, and the polarisability is by Clausius and Mossotti's relation.", "The structure's stability wasn't tested in HSE06.", "The remaining notes are on the crystal's structure and ground state.", "The measured crystal that matches it was made under high pressure, and may be only metastable at normal pressure.", "A real form can lie above another if it is made at high pressure or temperature. DFT can also misrank two forms, as r²SCAN puts rutile above anatase, and hcp Co above bcc.", "The gap in r²SCAN is typically 20 to 30% too narrow, by our tests."], "values": {"electronic_permittivity": 4.41, "refractive_index": 2.1, "principal_refractive_indices": [2.099, 2.099, 2.099], "birefringence": 0.0, "reflectance_below_the_gap": 0.126, "electronic_polarisability_Å3_per_formula_unit": 1.49, "electronic_permittivity_tensor": [[4.41, 0, 0], [0, 4.41, 0], [0, 0, 4.41]], "born_charges_e": [{"site": "B", "mean": 1.96}, {"site": "N", "mean": -1.96}]}, "measured": ["The measured electronic permittivity is 4.46, from optical interference spectra, on platelets (Eremets et al., Physical Review B, 1995).", "The measured refractive index is about 2.1, in the infrared, at 300 K (quoted by the Ioffe Institute's archive of semiconductors).", "An index that is measured with visible or near-infrared light lies above its long-wavelength limit, and the more so the nearer the light is to the gap.", "Measured: electronic permittivity 4.5 (zincblende).", "Measured: electronic permittivity 4.5.", "Measured: electronic permittivity 4.46 (zincblende, 300 K).", "Measured: refractive index 2.117 (zincblende, visible range).", "Measured: refractive index 2.097 (cubic, at 712.5 nm, 300 K).", "Measured: refractive index 2.12 (cubic).", "Measured on BN (hexagonal layered (hBN), P63/mmc): size of the birefringence 0.9 (single crystal, at 250 nm, optically negative, imaging spectroscopic ellipsometry)."], "structure": {"cell": {"a": 3.61}, "sites": [["B", "4a", 0, 0, 0], ["N", "4c", 0.25, 0.25, 0.25]], "relaxed_in": "r²SCAN", "starting_structure": "a measured one from the Crystallography Open Database"}, "ground_state": {"method": "r²SCAN", "program": "dft", "energy_above_hull_meV_per_atom": 59, "magnetic_order": "none"}, "notes_on_the_results": {"notes": ["The remaining notes are on the crystal's structure and ground state.", "The crystal lies 59 meV per atom above another structure of this formula, a measured one (COD 9008997) in space group P6_3/mmc, whose strongest bonds, judged by their lengths, form layers."]}, "run_times": {"this_property": ["HSE06 single point (2 atoms, 6×6×6 k-mesh): 2 s on 16 vCPUs (Intel Xeon).", "HSE06 DFPT permittivity and Born charges with their ground state (2 atoms, 6×6×6 k-mesh, 6×6×6 k-mesh for the field's response in a reduced basis, 5×5×5 k-mesh for the exact exchange in that response): 9 s on 16 vCPUs (Intel Xeon).", "Together these used 2.9 vCPU-minutes."]}}